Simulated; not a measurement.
{"formula": "La4PdZn3", "space_group": "P4/mmm", "property": "optical response and colour of a metal", "method": {"name": "r²SCAN", "program": "dft", "known_error": "In our tests on 21 metals, its reflectance near 633 nm missed the measured one by 4 percentage points in the median, but by 19 to 28 in copper, TiN and AuAl₂, and in an earlier test by 38 in VN."}, "notes": ["The spectrum is that of independent particles, without local fields or spin–orbit coupling. The free electrons' damping isn't calculated, but taken as 0.1 eV. The transitions between bands are smeared by 0.1 eV, and their lifetimes, which would smooth peaks and dips, are left out.", "A reflectance is a flat surface's at normal incidence, and the colour is that of its mirror reflection in daylight. They and ε are means over polarisations. The film is free-standing and has that mean ε, and the sunlight is AM1.5G. The sphere is far smaller than the wavelength, and a value for a range is a mean over photon energy. The dip is the lowest clear local minimum from 390 to 750 nm, and its place is only rough.", "r²SCAN misplaces the f levels of La, so the transitions from or to them are unreliable.", "The lowest plasmon is taken as the first energy at which ε₁ rises through zero with an ε₂ under 2, or under 5 if that zero is sharp. The strongest peak of energy loss can lie far higher. Over 8 eV ε₁ often grazes zero, so the plasmon can be many eV wide, and another zero could have counted. Its energy hasn't been tested against measurement."], "values": {"unscreened_plasma_energy_of_free_electrons_eV": 3.66, "least_unscreened_plasma_energy_over_polarisations_eV": 2.65, "polarisation_of_plasmon_and_onset": "across c", "lowest_plasmon_eV": 11.51, "interband_onset_eV": null, "reflectance_percent": {"450 nm": 57, "550 nm": 57, "633 nm": 58, "650 nm": 58}, "permittivity_at_633_nm": {"ε1": -4.3, "ε2": 18}, "dip_in_reflectance": {"wavelength_nm": 600, "reflectance_percent": 56}, "interband_ε2": {"0.5 eV": 62, "0.75 eV": 53, "1 eV": 36, "1.25 eV": 25, "1.5 eV": 23, "2 eV": 18, "3 eV": 8.6, "5 eV": 8.4}, "plasmonic_quality_−ε1/ε2_at_633_nm": 0.23, "colour_CIELAB": {"L*": 81, "a*": -3, "b*": 0, "C*": 3}, "sunlight_absorbed_by_an_opaque_piece_percent": 39, "daylight_through_a_10_nm_film_percent": 24, "width_of_hyperbolic_range_eV": 0.0, "absorption_of_a_small_sphere_in_water_um2_per_um3": {"400 to 700 nm": 21, "700 to 1350 nm": 5.6}, "mean_interband_ε2_from_800_to_2500_nm": 39}, "structure": {"cell": {"a": 3.751, "c": 14.796}, "sites": [["La", "2g", 0, 0, 0.119], ["La", "2g", 0, 0, 0.3739], ["Pd", "1c", 0.5, 0.5, 0], ["Zn", "1d", 0.5, 0.5, 0.5], ["Zn", "2h", 0.5, 0.5, 0.2492]], "relaxed_in": "r²SCAN", "starting_structure": "a calculated one from the Alexandria database"}, "ground_state": {"method": "r²SCAN", "program": "dft", "energy_above_hull_meV_per_atom": 19, "magnetic_order": "none"}, "notes_on_the_results": {"notes": ["The free electrons' plasma energy is 3.66 eV (4.1 across c and 2.6 along c). The plasmon is given for light polarised across c, where the crystal conducts best. With the transitions between bands, the lowest plasmon lies at 11.51 eV, where that polarisation's ε₁ rises through zero and ε₂, with the free electrons' part, is 0.43.", "For light polarised across c, the ε₂ of the transitions between bands is already over 1 at 0.3 eV, the lowest energy that is looked at, so no onset is given. A clear window, in which it stays under 1 just above the plasmon, is looked for only where the plasmon lies under 5 eV.", "At 633 nm, depending on the polarisation, it reflects 57% across c and 59% along c, a contrast of 2 points.", "The absorption of a small sphere of it in water has no strong, clear peak between 0.5 and 5 eV, but rises to 59 μm² per μm³ by 5 eV. The sphere's plasmon needs ε₁ near −3.5 and a small ε₂.", "From 0.3 eV, the lowest energy that is looked at, to 0.57 eV, ε₁ is negative for one polarisation and positive for another. But to count as hyperbolic it has to be larger in size than ε₂ in both, and no such range is 0.05 eV wide. Within that stretch it comes nearest at 0.43 eV, where ε is −71 + 66i across c and 20 + 108i along c."]}, "run_times": {"this_property": ["r²SCAN single point with independent-particle optics (8 atoms, 256 k-points, 128-point k-mesh for the optics, 163 bands, k·p interpolation between the k-points): 90 s on 4 vCPUs (AMD EPYC)."]}}